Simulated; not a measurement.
{"formula": "CaY2MgO", "space_group": "P4/mmm", "property": "Bader charges", "method": {"name": "r²SCAN, with Bader's analysis of the density", "program": "our DFT code", "known_error": "In our tests on over 100 crystals, our DFT code's and VASP's mean charges of an element differed by 0.01 e in the median, and by about 0.3 e at most, in perchlorates, where our DFT code's match a calculation with all the electrons."}, "notes": ["A Bader charge is not an oxidation state: in a salt it's usually smaller, and in an alloy it also counts how the atoms share the space.", "Our own script averages the atoms' charges, and gives any maximum of the density on a bond between two like atoms of a non-metal or metalloid to those atoms.", "Electrons between the atoms, as in an electride, count as an atom's unless the density has a maximum there."], "structure": {"cell": {"a": 4.842, "c": 4.949}, "sites": [["Ca", "1a", 0, 0, 0], ["Y", "2e", 0, 0.5, 0.5], ["Mg", "1c", 0.5, 0.5, 0], ["O", "1b", 0, 0, 0.5]], "relaxed_in": "r²SCAN", "starting_structure": "a calculated one from the Alexandria database"}, "values": {"mean_charges_e": {"Ca": 1.21, "Y": 0.83, "Mg": -1.28, "O": -1.59}, "mean_basin_volumes_Å3": {"Ca": 15.4, "Y": 25.1, "Mg": 35.5, "O": 14.8}}, "ground_state": {"method": "r²SCAN", "program": "our DFT code", "energy_above_hull_meV_per_atom": 87, "magnetic_order": "none"}, "run_times": {"this_property": ["Our DFT code, r²SCAN single point with Bader charges (5 atoms, 700 k-points): 12 s on 4 vCPUs (AMD EPYC)."]}}